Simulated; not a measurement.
{"formula": "Ba4BiTe2", "space_group": "I4_1/amd", "property": "magnetic ground state among collinear orders", "method": {"name": "r²SCAN+rVV10", "program": "dft", "known_error": "On metals with no moment on V to Ni or in an f shell in our tests, it told rightly whether a magnet has a net moment or is an antiferromagnet in 4 of 7, gave moments to 7 of 18 that have no magnetic order, and made weak magnets' moments several times too large. Its competing phases and elements may have used any of our builds. Put on one zero, their energies agreed within 0.13 meV per atom in nine of ten, but about one magnetic run in fifty ended in another state."}, "notes": ["The moments are spins alone, and a site's is that within a sphere whose radius is about 0.4 of its atom's shortest bond.", "The values with spin–orbit coupling rest on a further run, with no atom moved and the spins started along c. All the others leave it out.", "The polarisation is averaged over about 0.1 eV."], "caution": "Some of these results are doubtful; see the notes after them.", "structure": {"origin_choice": 2, "cell": {"a": 10.976, "c": 10.718}, "sites": [["Ba", "16h", 0, 0.064, 0.1884], ["Bi", "4a", 0, 0.75, 0.125], ["Te", "8d", 0, 0, 0.5]], "relaxed_in": "r²SCAN+rVV10", "starting_structure": "a calculated one from the Alexandria database"}, "values": {"magnetic_order": "ferromagnetic", "kind_of_order_is_decided_in_this_method": true, "net_moment_μB_per_formula_unit": 0.94, "magnetisation_T": 0.034, "site_moments_μB": {"Ba": 0.05, "Bi": -0.03}, "spin_polarisation_at_fermi_level_percent": 47, "with_spin_orbit": {"net_spin_moment_μB_per_formula_unit": 0.93}, "without_it_on_the_same_k_points": {"net_spin_moment_μB_per_formula_unit": 0.92}, "list_of_orders": [{"order": "parallel spins", "energy_meV_per_magnetic_atom": 0}, {"order": "no moments", "energy_meV_per_magnetic_atom": 9.4}]}, "ground_state": {"method": "r²SCAN+rVV10", "program": "dft", "energy_above_hull_meV_per_atom": 109}, "notes_on_the_results": {"notes": ["By their coarse meshes of k-points, the list's energies can be several meV off.", "DFT often gives a metal weak moments that the real one lacks, so this one's may not be real.", "This is the lowest state found from seven collinear starts. The list's distances and energies, per Ba or Bi atom, are from rougher runs with fewer k-points, on the structure relaxed from parallel spins. With the two compared states relaxed and with the full k-points, the best other state lies 8.6 meV per Ba or Bi atom higher. Most of the moment lies outside the spheres of the atoms that count as magnetic, so these energies aren't couplings between those atoms' spins.", "It isn't a half-metal: the minority spin has a gap of 1.48 eV, but the Fermi level lies 0.14 eV above it."]}}